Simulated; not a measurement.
{"formula": "ZnO", "space_group": "I4/m", "property": "orbital make-up of the electronic states", "method": {"name": "r²SCAN, with Löwdin's projections of the states", "program": "our DFT code", "known_error": "In our tests on 61 crystals, our DFT code and VASP agreed within 0.05 eV on a centre and 1 point on a share nine times in ten, but another choice of orbitals often changes a share by 10 to 60% of itself, and typically moves a centre by 0.1 eV, or by 0.3 for an early metal's d and 0.7 for a metal's p."}, "notes": ["Our DFT code projects the states on free atoms' orbitals, made orthogonal by Löwdin's method, and our own script averages over energy, so counts and shares are approximate.", "A shell's centre is the mean energy of the middle 80% of its filled states, over all its element's atoms, and its marks are the means around their 10% and 90% points. Its count includes its share of the bonds, so a formally empty shell has one too.", "What a shell has below the lowest energy that is counted, as in the 2s bands of N, O and F, is left out, so its count can be short.", "In our tests against measurement (in arXiv:1505.05245 and arXiv:2007.11150), r²SCAN put the d states of Zn and Cd 1.6 to 3.2 eV too high.", "Energies are from the valence-band top, and states are counted down to −12 eV, or −17 for Zn 3d. A shell may have gaps between its marks, so its centre is a mean and needn't be a level. Weight in a distant band can pull a mark far out, and the centre too.", "The shares of the highest filled and the lowest empty state are means over any states that are degenerate with them. Those within 0.3 eV can differ, since a flatter band nearby can outweigh that state.", "The remaining notes are on the crystal's structure and ground state.", "The gap of an oxide of Zn, Cd, In or tetravalent Sn in r²SCAN is often half the real one."], "caution": "Some of these results are doubtful; see the notes after them.", "values": {"filled_shells": {"Zn 3d": {"electrons_per_atom": 9.9, "centre_eV": -4.57, "lower_mark_eV": -5.7, "upper_mark_eV": -2.3}, "O 2p": {"electrons_per_atom": 5.4, "centre_eV": -2.86, "lower_mark_eV": -5.9, "upper_mark_eV": -0.6}}, "shares_within_0.3_eV_of_the_valence_band_top_percent": {"O 2p": 75, "Zn 3d": 23, "the rest": 2}, "shares_within_0.3_eV_of_the_conduction_band_bottom_percent": {"O 2p": 6, "Zn 3d": 2, "the rest": 92}, "shares_of_the_highest_filled_state_percent": {"O 2p": 77, "Zn 3d": 22, "the rest": 1}, "shares_of_the_lowest_empty_state_percent": {"Zn 3d": 1, "the rest": 99}}, "structure": {"cell": {"a": 8.197, "c": 3.338}, "sites": [["Zn", "8h", 0.1158, 0.2912, 0], ["O", "8h", 0.1156, 0.7121, 0]], "relaxed_in": "r²SCAN", "starting_structure": "a calculated one from the Alexandria database"}, "ground_state": {"method": "r²SCAN", "program": "our DFT code", "energy_above_hull_meV_per_atom": 116, "magnetic_order": "none"}, "notes_on_the_results": {"notes": ["The rest of the states lies in shells that aren't named, such as most elements' outer s, or in no orbital, as between the atoms. At the conduction-band bottom it is so large that the named shells are a poor description. Most metals' empty p shells aren't projected on, so their neighbours' counts and shares take in part of that weight.", "The remaining notes are on the crystal's structure and ground state.", "The crystal lies 116 meV per atom above another structure of this formula, a measured one (COD 2300450) in space group P6_3mc."]}, "run_times": {"this_property": ["Our DFT code, r²SCAN single point with density of states (8 atoms, 8×8×8 k-mesh, 18×18×18 k-mesh for the density of states): 20 s on 16 vCPUs (Intel Xeon)."]}}